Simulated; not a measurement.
{"material": "amorphous SiO₂/largely crystalline HfO₂ with an oxide layer of 50% Eu and 50% Rb", "family": "dipole layers between amorphous silica and largely crystalline hafnia", "design": {"dopant": "Eu", "codopant": "Rb", "share": 50}, "added_cations_1e14_per_cm2": {"Eu": 3.63, "Rb": 3.63}, "method": "Learned potentials made this structure. NEP89 quenched the two films, and PET-MAD relaxed them, and then, with every mass set to 25 u, melted the middle of the stack at 5000 K, held it at 3200 K for 4.5 ps, cooled it to 1400 K in 9 ps and then to 100 K, and relaxed it. r²SCAN in VASP at 420 eV (PAW, Γ point, dipole correction) then relaxed it for up to 12 steps, towards 0.12 eV/Å. Atoms tagged 0 stayed where the potentials put them, and those tagged 2 moved as one body. A threshold shift is the vacuum step of a blank, which is the same stack with a layer of HfO₂, less this stack's. The learned potential is poor for open 4f shells, so it melted Y in place of Eu, and only the DFT relaxation tells the two apart. There Eu is trivalent, with its 4f electrons held in the core, so their levels are left out of the gap. Our DFT code has no PAW file of Eu, Gd or Yb with 4f in the core, so VASP calculated these cells. The undoped ones are our DFT code's.", "check_against_measurements": "This method missed its check: for six elements, differences between mean shifts were 0.32 V off, where 0.25 was allowed and predicting no change gives 0.44. That supports a large change's direction, and not its size. The other quantities are unchecked. No measured shift was compared for Eu. No measured shift was compared for Rb.", "limits": "There is no silicon channel, gate metal or fixed charge, and the layer was put at the interface by hand. The potentials have no explicit long-range electrostatics. PET-MAD's energies favour large dipoles more than r²SCAN's do, so it probably exaggerates differences between layers. The slab's free faces can set its gap. The melt's height is fixed by an assumed volume for each oxide, which the added thickness mostly repeats.", "note": "This is one small glass. Its step scatters from glass to glass by 0.6 to 1.2 V, depending on the layer, so only the mean of many is a prediction. A state's shares are of its weight inside VASP's PAW spheres, and another division would give other shares.", "zero_of_the_shifts": "The blank only adds HfO₂ to HfO₂, which should shift nothing, yet its vacuum step lies 0.26 ± 0.05 V from that of the stack with no layer, for an unknown cause. So the zero of these shifts is unsure by about that much, and those from the blank were mostly more negative than the measured ones.", "threshold_shift_of_all_cells_V": {"mean": -1.35, "standard_error": 0.097, "cells": 124, "mean_from_the_stack_with_no_layer": -1.085}, "r2SCAN": {"vacuum_step_hafnia_less_silica_eV": 1.026, "slab_gap_eV": 2.839, "highest_filled_state_shares": {"O": 0.86, "Si": 0.0, "Hf": 0.06, "Eu": 0.08, "Rb": 0.01}, "lowest_empty_state_shares": {"O": 0.57, "Si": 0.4, "Hf": 0.0, "Eu": 0.01, "Rb": 0.01}, "threshold_shift_V": -2.171, "largest_force_left_eV_per_angstrom": 0.365, "dopants": {"Eu": {"effective_coordination_number": 5.19, "oxygen_bond_angstrom": 2.294, "share_of_its_oxygens_on_Si": 0.06, "share_of_its_oxygens_on_Hf": 0.81}, "Rb": {"effective_coordination_number": 4.84, "oxygen_bond_angstrom": 2.904, "share_of_its_oxygens_on_Si": 0.35, "share_of_its_oxygens_on_Hf": 0.6}}, "Si_O_Si_bridges": 47, "oxygens_on_one_Si": 2, "O_O_bonds": 0}, "structure_from_the_learned_potentials": {"cell_angstrom": [10.5, 10.5, 29.0], "elements": "O O O O O O O O O Si O O Si Si O Si Si Si O O O O O O O Si O O O O O Si O O O O O O O O O O Si Si Si O Si O O O Si O O O Si Si O O Si Si Si O Si O Si Si O O Si O Si Si O Hf O O Hf Hf Hf O O Hf Hf O O O O Hf O O O O Hf Hf Hf Hf Hf O O O O Hf Hf O O O Hf O Hf O O O Hf Hf O O Hf O O Hf O Hf O O O Hf Hf O O O O O O Hf O O O O O O O O O O O Eu Eu O Eu Rb O Rb O Rb O O Rb O O Eu", "tags": "0110111011010100010100100010011100100001110011011111110100010000010011112111221212211112112211111122211222221222112122222212122111112212221211111111111111111111", "positions_angstrom": [[2.528, 2.356, 7.597], [2.786, 8.233, 10.461], [9.903, 8.7, 10.323], [9.384, 2.866, 5.324], [1.192, 2.285, 9.958], [10.182, 6.796, 11.9], [9.384, 0.722, 10.437], [5.701, 1.542, 7.982], [4.141, 2.199, 10.087], [2.76, 6.943, 9.52], [9.777, 0.232, 5.593], [1.714, 5.916, 10.24], [1.121, 2.605, 8.371], [9.39, 0.756, 12.075], [4.651, 5.591, 5.054], [5.046, 5.304, 8.208], [5.757, 1.38, 6.369], [9.078, 9.882, 9.567], [10.267, 6.33, 7.409], [8.026, 1.558, 12.609], [6.161, 8.542, 7.711], [0.676, 4.146, 8.214], [4.661, 8.518, 12.21], [8.3, 8.687, 6.042], [2.06, 7.514, 8.195], [2.782, 2.344, 5.978], [3.238, 0.174, 11.547], [6.246, 7.569, 5.268], [6.214, 5.723, 7.176], [1.231, 8.818, 12.602], [0.428, 4.21, 11.684], [0.25, 5.637, 10.899], [2.756, 3.814, 5.29], [6.211, 10.37, 5.895], [6.681, 1.968, 10.413], [10.495, 1.789, 7.529], [9.468, 9.701, 8.048], [2.093, 6.323, 5.885], [4.251, 1.66, 5.756], [4.838, 9.654, 9.754], [7.472, 9.945, 9.442], [6.535, 7.847, 10.473], [6.706, 8.83, 6.214], [8.045, 3.649, 5.91], [3.851, 9.269, 11.023], [2.594, 2.638, 12.16], [3.29, 5.213, 5.873], [6.983, 7.505, 13.104], [0.174, 1.697, 12.41], [4.306, 6.36, 9.27], [3.782, 1.693, 11.583], [5.674, 4.041, 9.05], [5.188, 1.733, 12.478], [9.403, 9.709, 12.607], [1.117, 7.121, 6.923], [6.622, 1.162, 11.845], [1.428, 1.684, 5.329], [7.371, 4.934, 5.082], [9.78, 4.975, 8.176], [1.078, 2.724, 11.528], [6.162, 5.963, 5.571], [6.855, 2.518, 5.934], [9.676, 9.382, 6.477], [8.59, 4.231, 7.35], [10.389, 1.69, 5.897], [6.228, 8.949, 9.285], [3.717, 4.89, 7.403], [0.492, 8.458, 6.232], [6.302, 8.429, 12.055], [9.548, 5.356, 9.759], [5.55, 2.424, 9.324], [10.373, 8.492, 11.888], [3.55, 9.127, 23.946], [3.569, 4.552, 18.357], [3.554, 8.143, 20.008], [1.924, 8.038, 17.972], [1.8, 2.726, 23.516], [1.801, 7.976, 23.513], [0.019, 4.32, 18.476], [7.052, 6.686, 23.882], [0.025, 8.051, 19.75], [3.55, 5.312, 22.415], [5.301, 7.975, 23.514], [1.414, 0.251, 18.249], [0.134, 8.219, 16.222], [7.188, 3.185, 16.694], [6.999, 5.532, 20.274], [0.054, 0.062, 22.415], [1.723, 5.578, 18.519], [0.058, 2.874, 20.104], [0.048, 3.877, 23.939], [5.299, 9.442, 22.126], [1.616, 1.539, 19.849], [5.506, 1.539, 19.813], [5.329, 7.007, 19.746], [10.414, 9.091, 18.013], [6.881, 4.188, 18.351], [7.122, 0.262, 20.222], [0.051, 6.688, 23.882], [3.552, 1.437, 23.888], [1.801, 4.191, 22.124], [7.013, 9.471, 18.296], [1.674, 6.478, 16.504], [8.803, 9.446, 22.122], [1.803, 1.464, 21.934], [8.804, 6.717, 21.928], [8.8, 2.724, 23.509], [0.052, 9.129, 23.94], [9.001, 1.546, 19.764], [7.048, 3.875, 23.935], [5.297, 1.463, 21.928], [7.052, 1.436, 23.879], [8.686, 6.813, 19.77], [1.825, 7.051, 19.876], [5.3, 6.714, 21.93], [8.928, 0.124, 18.27], [5.299, 2.725, 23.509], [8.8, 4.194, 22.121], [8.806, 1.466, 21.926], [0.05, 5.311, 22.414], [1.803, 6.713, 21.93], [7.051, 0.059, 22.413], [0.057, 0.294, 20.37], [3.551, 3.878, 23.942], [0.306, 4.984, 16.507], [7.05, 5.311, 22.414], [3.551, 0.06, 22.419], [10.453, 5.569, 20.279], [5.387, 0.381, 18.252], [7.031, 8.066, 20.011], [3.602, 5.539, 20.218], [3.528, 0.676, 20.159], [1.804, 9.44, 22.122], [8.802, 7.978, 23.51], [2.775, 0.194, 15.92], [3.55, 6.686, 23.886], [0.051, 1.436, 23.886], [5.298, 4.192, 22.119], [8.688, 5.242, 18.343], [7.051, 9.127, 23.939], [7.317, 2.721, 19.663], [2.136, 2.96, 18.394], [3.263, 5.164, 16.512], [8.605, 8.041, 18.055], [5.339, 8.281, 18.051], [3.529, 9.619, 18.254], [8.498, 1.325, 16.357], [6.626, 10.062, 11.959], [1.393, 9.345, 14.758], [7.276, 5.244, 11.467], [5.406, 5.618, 18.179], [8.551, 6.619, 15.558], [4.962, 3.119, 18.699], [5.122, 1.587, 15.62], [10.408, 0.644, 15.507], [2.456, 7.507, 15.051], [5.076, 7.177, 15.347], [7.168, 10.144, 16.406], [9.815, 2.488, 17.777], [1.382, 1.708, 16.56]]}, "structure_after_r2SCAN": {"cell_angstrom": [10.5, 10.5, 29.0], "elements": "O O O O O O O O O Si O O Si Si O Si Si Si O O O O O O O Si O O O O O Si O O O O O O O O O O Si Si Si O Si O O O Si O O O Si Si O O Si Si Si O Si O Si Si O O Si O Si Si O Hf O O Hf Hf Hf O O Hf Hf O O O O Hf O O O O Hf Hf Hf Hf Hf O O O O Hf Hf O O O Hf O Hf O O O Hf Hf O O Hf O O Hf O Hf O O O Hf Hf O O O O O O Hf O O O O O O O O O O O Eu Eu O Eu Rb O Rb O Rb O O Rb O O Eu", "tags": "0110111011010100010100100010011100100001110011011111110100010000010011112111221212211112112211111122211222221222112122222212122111112212221211111111111111111111", "positions_angstrom": [[2.528, 2.356, 7.597], [2.806, 8.24, 10.438], [9.852, 8.639, 10.299], [9.384, 2.866, 5.324], [1.206, 2.269, 9.946], [10.171, 6.763, 11.9], [9.404, 0.686, 10.436], [5.701, 1.542, 7.982], [4.161, 2.205, 10.088], [2.76, 6.942, 9.526], [9.777, 0.232, 5.593], [1.704, 5.918, 10.228], [1.121, 2.605, 8.371], [9.419, 0.717, 12.082], [4.651, 5.591, 5.054], [5.046, 5.304, 8.208], [5.757, 1.38, 6.369], [9.068, 9.858, 9.57], [10.267, 6.33, 7.409], [8.057, 1.533, 12.589], [6.161, 8.542, 7.711], [0.676, 4.146, 8.214], [4.679, 8.513, 12.198], [8.3, 8.687, 6.042], [2.06, 7.514, 8.195], [2.782, 2.344, 5.978], [3.255, 0.181, 11.548], [6.246, 7.569, 5.268], [6.214, 5.723, 7.176], [1.253, 8.798, 12.485], [0.432, 4.184, 11.657], [0.249, 5.618, 10.898], [2.756, 3.814, 5.29], [6.211, 10.37, 5.895], [6.708, 1.957, 10.402], [10.495, 1.789, 7.529], [9.468, 9.701, 8.048], [2.093, 6.323, 5.885], [4.251, 1.66, 5.756], [4.839, 9.661, 9.751], [7.466, 9.95, 9.414], [6.534, 7.838, 10.455], [6.706, 8.83, 6.214], [8.045, 3.649, 5.91], [3.856, 9.271, 11.031], [2.618, 2.65, 12.144], [3.29, 5.213, 5.873], [7.015, 7.466, 13.068], [0.202, 1.667, 12.378], [4.301, 6.353, 9.264], [3.807, 1.695, 11.587], [5.684, 4.037, 9.032], [5.219, 1.732, 12.464], [9.403, 9.666, 12.584], [1.117, 7.121, 6.923], [6.647, 1.145, 11.84], [1.428, 1.684, 5.329], [7.371, 4.934, 5.082], [9.78, 4.975, 8.176], [1.099, 2.706, 11.521], [6.162, 5.963, 5.571], [6.855, 2.518, 5.934], [9.676, 9.382, 6.477], [8.59, 4.231, 7.35], [10.389, 1.69, 5.897], [6.224, 8.95, 9.29], [3.717, 4.89, 7.403], [0.492, 8.458, 6.232], [6.318, 8.41, 12.049], [9.542, 5.341, 9.754], [5.569, 2.423, 9.329], [10.362, 8.456, 11.858], [3.569, 9.047, 23.847], [3.588, 4.463, 18.305], [3.581, 8.039, 19.908], [1.914, 7.94, 17.903], [1.82, 2.646, 23.417], [1.82, 7.895, 23.415], [0.04, 4.228, 18.442], [7.072, 6.606, 23.784], [0.053, 7.947, 19.691], [3.569, 5.231, 22.317], [5.32, 7.894, 23.416], [1.393, 0.194, 18.14], [0.143, 8.162, 16.175], [7.188, 3.202, 16.596], [7.009, 5.443, 20.18], [0.073, -0.019, 22.316], [1.742, 5.49, 18.443], [0.062, 2.772, 20.024], [0.068, 3.796, 23.841], [5.319, 9.361, 22.028], [1.627, 1.443, 19.768], [5.545, 1.452, 19.729], [5.354, 6.924, 19.674], [10.437, 9.01, 17.991], [6.888, 4.122, 18.294], [7.146, 0.175, 20.145], [0.071, 6.607, 23.783], [3.571, 1.356, 23.79], [1.82, 4.11, 22.025], [7.049, 9.376, 18.22], [1.679, 6.37, 16.455], [8.822, 9.365, 22.024], [1.822, 1.384, 21.835], [8.823, 6.636, 21.829], [8.82, 2.644, 23.41], [0.071, 9.048, 23.841], [9.016, 1.442, 19.69], [7.067, 3.795, 23.836], [5.317, 1.382, 21.829], [7.071, 1.355, 23.78], [8.708, 6.722, 19.701], [1.859, 6.959, 19.801], [5.32, 6.633, 21.832], [8.944, 0.037, 18.179], [5.318, 2.645, 23.41], [8.819, 4.113, 22.022], [8.826, 1.385, 21.828], [0.069, 5.23, 22.315], [1.822, 6.632, 21.832], [7.07, -0.021, 22.314], [0.077, 0.194, 20.268], [3.57, 3.798, 23.843], [0.33, 4.877, 16.444], [7.069, 5.23, 22.315], [3.57, -0.02, 22.321], [10.477, 5.47, 20.192], [5.475, 0.324, 18.151], [7.056, 7.972, 19.922], [3.613, 5.451, 20.136], [3.55, 0.604, 20.037], [1.823, 9.359, 22.023], [8.821, 7.897, 23.412], [2.829, 0.148, 15.852], [3.57, 6.605, 23.787], [0.07, 1.356, 23.787], [5.318, 4.112, 22.021], [8.714, 5.144, 18.291], [7.07, 9.046, 23.84], [7.351, 2.606, 19.519], [2.163, 2.896, 18.377], [3.253, 5.04, 16.448], [8.649, 7.95, 18.004], [5.391, 8.187, 17.969], [3.56, 9.563, 18.139], [8.503, 1.271, 16.224], [6.641, 10.046, 11.941], [1.432, 9.287, 14.72], [7.308, 5.178, 11.621], [5.408, 5.537, 18.102], [8.566, 6.512, 15.607], [4.981, 3.049, 18.66], [5.171, 1.495, 15.601], [10.436, 0.665, 15.302], [2.47, 7.376, 14.987], [5.108, 7.001, 15.368], [7.214, 9.981, 16.315], [9.856, 2.404, 17.696], [1.399, 1.74, 16.46]]}, "run_times": ["melt and quench of 2 cells with the learned potential PET-MAD, 64 runs (160 atoms): 1,997 to 6,272 s each on 4 vCPUs (AMD EPYC, Intel Xeon).", "r²SCAN relaxation in VASP, 124 runs (160 atoms): 859 to 5,820 s each on 16 vCPUs (AMD EPYC, Intel Xeon).", "HSE06 single point in VASP, 4 runs (160 atoms): 1,174 to 1,704 s each on 16 vCPUs (AMD EPYC).", "r²SCAN relaxation in VASP, with no result as it passed its time limit: 24,004 s on 16 vCPUs (AMD EPYC)."]}